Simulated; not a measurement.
{"material": "amorphous Al₆₉La₃₁ oxide", "family": "amorphous high-κ oxides", "design": {"base": "Al", "second": "La", "second_percent": 31, "third": null, "third_percent": 0, "fourth": null, "fourth_percent": 0, "nitrogen": 0}, "nominal_atomic_percent": {"Al": 27.6, "La": 12.4, "O": 60.0}, "method": "One cell of this glass, which learned potentials quenched from the melt and DFT then relaxed. One cell's values scatter about the glass's. Springs kept the hot anions from pairing. So fast a quench leaves more disorder than a real glass has, and the composition may really crystallise or unmix. VASP then calculated the cells in r²SCAN+rVV10 at one k-point, without spin. A cell counts as relaxed if no force is over 0.15 eV/Å. A learned potential proposes how the ions follow a strain or a field, and directions in which it slides are pinned. That can leave one cell's modulus a fifth too high. The moduli are Voigt's averages, an upper bound. Neighbours are counted within 1.32 times the cation's usual distance to its three nearest anions, and their means are over the cations. The mean bond length averages each kind of bond's median. The formation energy is from the elements' crystals and molecules, whose runs had their own cutoff and k-meshes, with no correction. The electrons' responses are plain r²SCAN's. The spectrum is of independent electrons on a finer mesh, with the empty bands raised by HSE06's shift. Tauc's line is fitted where α is 30,000 to 200,000 per cm, and no gap is given where it ends well below the cells' lowest transitions. The index is at 633 nm, from ε∞ in a finite field, with that spectrum's dispersion.", "check_against_measurements": {"summary": "Against measurements on dense films and bulk glasses of oxides and oxynitrides, this method's mean error, and its root-mean-square error in a change, were: density 1% low and 5% (45 cases); Young's modulus 18% low and 21% (29 cases); index 1% high and 3% (34 cases); dielectric constant κ 3% low and 37% (76 cases); Tauc gap 13% low and 23% (31 cases, and 1 with no value). Over amorphous materials of all sorts, they were 1% high and 2% for 50 bond lengths, and 1% high and 13% for 53 coordination numbers. No formation energy or thermal conductivity was compared.", "properties": {"density": {"bar": "met", "least_change_taken_as_resolved": "12%"}, "Young's modulus": {"bar": "missed, with an error in a change of 21% (23% among films), against a bar of 11% and 64% for predicting no change", "least_change_taken_as_resolved": "26%"}, "refractive index": {"bar": "missed, with an error in a change of 4.1% among films, against a bar of 3.5% and 19% for predicting no change", "least_change_taken_as_resolved": "7%"}, "dielectric constant κ": {"bar": "missed, with an error in a change of 37% (45% among films), against a bar of 15% and 90% for predicting no change", "least_change_taken_as_resolved": "57%"}, "Tauc gap": {"bar": "missed, with an error in a change of 23%, against a bar of 9% and 39% for predicting no change", "least_change_taken_as_resolved": "26%"}, "mean bond length": {"bar": "missed, with an error in a change of 2.7% among films, against a bar of 2% and 22% for predicting no change", "least_change_taken_as_resolved": "4%"}, "mean coordination number": {"bar": "missed, with an error in a change of 13% (15% among films), against a bar of 10% and 69% for predicting no change", "least_change_taken_as_resolved": "17%"}}}, "atoms_in_the_cell": {"Al": 28, "La": 12, "O": 60}, "density_g_per_cm3": 4.382, "youngs_modulus_gpa": 113.095, "mean_coordination": 5.15, "mean_bond_length_angstrom": 2.086, "formation_energy_ev_per_atom": -3.408, "static_dielectric_constant": 16.102, "refractive_index": 1.815, "tauc_gap_ev": 5.972, "bulk_modulus_gpa": 103.255, "shear_modulus_gpa": 42.922, "electronic_dielectric_constant": 3.231, "hse06_gap_between_levels_at_gamma_ev": 5.585, "failures": [], "structure_from_the_learned_potential": {"cubic_cell_side_angstrom": 10.872, "positions_angstrom": {"Al": [[4.592, 10.684, 8.871], [10.717, 10.089, 8.121], [3.768, 10.122, 1.174], [3.944, 4.181, 2.014], [1.876, 6.498, 10.391], [3.701, 4.172, 5.371], [6.551, 5.317, 4.792], [9.623, 2.175, 8.343], [6.448, 8.789, 10.404], [7.771, 9.488, 7.267], [7.492, 1.994, 6.48], [3.843, 4.826, 8.671], [6.371, 8.073, 3.168], [7.35, 0.411, 9.403], [8.182, 10.357, 1.56], [4.739, 1.531, 6.184], [5.019, 2.777, 10.188], [4.163, 7.414, 1.481], [2.28, 8.936, 3.823], [3.5, 7.798, 9.053], [10.189, 4.711, 9.541], [10.655, 5.511, 1.544], [4.524, 10.424, 3.928], [2.153, 6.024, 3.594], [8.147, 7.245, 5.844], [1.716, 0.184, 10.482], [0.423, 10.44, 2.176], [1.948, 3.361, 10.705]], "La": [[9.652, 7.862, 3.359], [0.726, 7.047, 6.818], [9.647, 8.082, 10.362], [9.799, 2.295, 0.882], [6.352, 2.095, 3.318], [7.323, 5.241, 1.227], [9.613, 3.987, 4.748], [1.927, 2.292, 7.518], [7.244, 5.427, 8.423], [10.177, 0.267, 5.186], [4.727, 7.773, 6.246], [2.121, 2.116, 3.582]], "O": [[5.966, 2.774, 6.169], [0.287, 4.347, 0.162], [7.0, 7.819, 7.118], [2.477, 3.339, 1.533], [5.273, 3.568, 0.961], [7.678, 5.426, 6.144], [8.494, 3.087, 7.382], [0.012, 1.112, 2.848], [4.034, 0.885, 7.61], [5.804, 1.249, 9.765], [4.358, 3.511, 3.584], [3.403, 7.329, 10.758], [8.574, 4.38, 10.231], [0.59, 9.359, 3.557], [0.475, 9.284, 6.7], [7.224, 7.227, 10.223], [4.905, 5.533, 5.332], [9.725, 4.122, 2.371], [9.122, 9.359, 8.411], [3.107, 4.363, 7.148], [7.185, 7.001, 4.313], [9.987, 6.229, 8.693], [10.86, 3.439, 8.535], [5.49, 0.522, 4.974], [4.441, 6.497, 8.305], [3.317, 2.367, 5.585], [7.612, 9.141, 2.644], [6.237, 9.776, 8.888], [5.44, 4.177, 9.171], [3.918, 9.131, 8.071], [2.865, 10.442, 4.476], [8.798, 1.421, 9.704], [8.364, 1.838, 4.933], [5.156, 8.811, 4.157], [4.561, 0.34, 2.356], [5.764, 6.862, 2.051], [7.97, 1.163, 1.89], [2.408, 7.426, 4.732], [8.563, 9.097, 5.648], [5.123, 8.973, 0.672], [7.221, 4.296, 3.562], [1.022, 1.791, 10.495], [0.513, 6.158, 3.034], [7.529, 0.439, 7.404], [3.206, 8.689, 2.307], [1.802, 7.341, 8.827], [9.879, 9.781, 1.423], [3.32, 2.697, 9.68], [1.914, 10.657, 1.33], [3.348, 5.893, 2.234], [0.418, 2.353, 5.305], [2.52, 4.949, 9.921], [0.637, 9.976, 9.656], [2.156, 4.601, 4.572], [0.551, 6.866, 0.507], [9.14, 6.598, 1.489], [9.792, 6.64, 5.409], [7.693, 10.011, 10.798], [10.587, 0.891, 7.556], [3.454, 10.665, 10.291]]}}, "structure_relaxed_by_dft": {"cubic_cell_side_angstrom": 10.863, "positions_angstrom": {"Al": [[4.595, 10.675, 8.866], [10.713, 10.087, 8.118], [3.771, 10.124, 1.173], [3.937, 4.175, 2.024], [1.862, 6.483, 10.386], [3.709, 4.16, 5.363], [6.547, 5.324, 4.754], [9.62, 2.178, 8.34], [6.436, 8.774, 10.383], [7.752, 9.479, 7.26], [7.48, 2.004, 6.479], [3.845, 4.808, 8.672], [6.366, 8.078, 3.168], [7.352, 0.404, 9.387], [8.174, 10.35, 1.54], [4.737, 1.534, 6.187], [5.014, 2.758, 10.187], [4.145, 7.412, 1.48], [2.277, 8.935, 3.831], [3.488, 7.784, 9.049], [10.181, 4.712, 9.537], [10.646, 5.501, 1.556], [4.528, 10.427, 3.931], [2.153, 6.02, 3.606], [8.14, 7.242, 5.834], [1.726, 0.183, 10.476], [0.428, 10.419, 2.173], [1.945, 3.354, 10.7]], "La": [[9.638, 7.852, 3.35], [0.723, 7.068, 6.802], [9.632, 8.073, 10.35], [9.802, 2.293, 0.892], [6.348, 2.09, 3.297], [7.271, 5.258, 1.181], [9.607, 3.983, 4.752], [1.935, 2.292, 7.505], [7.247, 5.405, 8.394], [10.144, 0.273, 5.184], [4.702, 7.754, 6.243], [2.108, 2.106, 3.581]], "O": [[5.953, 2.789, 6.185], [0.291, 4.355, 0.165], [6.995, 7.803, 7.109], [2.47, 3.334, 1.541], [5.265, 3.553, 0.974], [7.674, 5.415, 6.11], [8.494, 3.095, 7.374], [0.004, 1.093, 2.857], [4.031, 0.881, 7.606], [5.803, 1.237, 9.756], [4.352, 3.511, 3.596], [3.39, 7.311, 10.752], [8.57, 4.368, 10.227], [0.585, 9.343, 3.558], [0.485, 9.294, 6.69], [7.212, 7.204, 10.216], [4.908, 5.534, 5.324], [9.782, 4.087, 2.395], [9.117, 9.356, 8.393], [3.13, 4.341, 7.141], [7.199, 6.999, 4.289], [9.952, 6.227, 8.681], [10.857, 3.441, 8.537], [5.495, 0.541, 4.969], [4.426, 6.479, 8.297], [3.315, 2.356, 5.576], [7.602, 9.151, 2.64], [6.243, 9.766, 8.863], [5.441, 4.173, 9.191], [3.921, 9.12, 8.075], [2.863, 10.45, 4.464], [8.793, 1.416, 9.694], [8.346, 1.845, 4.929], [5.161, 8.815, 4.171], [4.57, 0.347, 2.356], [5.744, 6.869, 2.056], [7.959, 1.169, 1.864], [2.417, 7.425, 4.742], [8.551, 9.094, 5.638], [5.112, 8.967, 0.659], [7.205, 4.304, 3.515], [1.02, 1.788, 10.494], [0.517, 6.171, 3.036], [7.528, 0.446, 7.392], [3.203, 8.689, 2.314], [1.791, 7.321, 8.82], [9.869, 9.777, 1.415], [3.318, 2.689, 9.675], [1.922, 10.653, 1.337], [3.34, 5.884, 2.239], [0.412, 2.351, 5.308], [2.516, 4.937, 9.915], [0.647, 9.961, 9.65], [2.154, 4.598, 4.583], [0.536, 6.863, 0.509], [9.122, 6.558, 1.502], [9.785, 6.638, 5.404], [7.688, 9.99, 10.774], [10.578, 0.894, 7.553], [3.461, 10.662, 10.288]]}}, "run_times": ["melt and quench on the learned potential PET-MAD-S 1.6 (with VASP's single points, to correct its pressure), 6 runs (100 atoms): 3,634 to 6,560 s each on 4 vCPUs (AMD EPYC, Intel Xeon).", "r²SCAN+rVV10 relaxation in VASP, 6 runs (100 atoms): 495 to 1,492 s each on 16 vCPUs (AMD EPYC).", "r²SCAN response to a field in VASP, 4 runs (100 atoms): 1,449 to 2,441 s each on 16 vCPUs (AMD EPYC).", "r²SCAN+rVV10 force constants in VASP, 4 runs (100 atoms): 906 to 1,030 s each on 16 vCPUs (AMD EPYC).", "r²SCAN+rVV10 elastic constants in VASP, 6 runs (100 atoms): 1,264 to 2,963 s each on 16 vCPUs (AMD EPYC, Intel Xeon).", "HSE06 levels in VASP, 4 runs (100 atoms): 144 to 316 s each on 16 vCPUs (AMD EPYC, Intel Xeon).", "r²SCAN optical spectrum in VASP, 4 runs (100 atoms): 714 to 884 s each on 16 vCPUs (AMD EPYC, Intel Xeon)."]}